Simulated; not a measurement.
{"formula": "Na2Ga2GeS6", "space_group": "Fdd2", "property": "the gap and the moments in a hybrid functional", "method": {"name": "a hybrid functional, starting from the crystal as relaxed in r²SCAN", "program": "dft", "settings": {"hybrid": "r2SCANh"}, "run_in": "r²SCANh", "as_run": ["The DFT code calculated the crystal as relaxed in r²SCAN, with no atom moved, in r²SCANh, which has 10% exact exchange at every range, with the rest of exchange and correlation from r²SCAN."], "in_general": "Bands and any moments are made self-consistent in the hybrid from the ground state's magnetic order, with atoms held and without spin–orbit coupling. The less a crystal screens, the more exact exchange it needs. In our tests against 125 nonmagnetic solids' measured gaps, HSE06 was mostly nearer where PBE0 gave under 5 eV, which averaged 0.5 too wide. PBE0 was nearer above. Beyond 6.5 eV both fell short. The DFT code gives the levels and the moments, and our own scripts find the band edges among them."}, "notes": ["The DFT code calculated the crystal as relaxed in r²SCAN, with no atom moved, in r²SCANh, which has 10% exact exchange at every range, with the rest of exchange and correlation from r²SCAN."], "structure": {"cell": {"a": 12.588, "b": 22.667, "c": 7.322}, "sites": [["Na", "16b", 0.0834, 0.2049, 0], ["Ga", "16b", 0.1092, 0.1171, 0.538], ["Ge", "8a", 0, 0, 0.2536], ["S", "16b", 0.0502, 0.4251, 0.5806], ["S", "16b", 0.0643, 0.3612, 0.0689], ["S", "16b", 0.1109, 0.2735, 0.6763]], "relaxed_in": "r²SCAN", "starting_structure": "a measured one from the Crystallography Open Database"}, "values": {"band_gap_by_r²SCANh_in_eV": 3.89}, "notes_on_the_results": {"notes": ["Band gap (r²SCANh): 3.89 eV, direct, at Γ. r²SCAN's own gap is 3.25 eV, and direct."]}, "run_times": {"this_calculation": ["r²SCANh single point with band energies (22 atoms, 15 k-points, bands at 5 k-points): 73 s on 16 vCPUs (Intel Xeon)."]}}